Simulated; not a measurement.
{"formula": "Zn2FeCr3O8", "space_group": "R-3m", "property": "altermagnetism and spin splitting", "method": {"name": "r²SCAN+U (U = 2.5 eV on Fe and 1 eV on Cr)", "program": "dft", "known_error": "Its classing of a given order agreed with a second analysis for all 137 antiferromagnets in our tests, so it is as sure as the calculated order and structure."}, "notes": ["These values belong to the calculated collinear order, which may well not be the real one, and another order would have others.", "The remaining notes are on the crystal's structure and ground state.", "In our tests on oxides, the gap in r²SCAN with a U missed measured ones by 0.5 eV on average, and was about as often too wide as too narrow.", "r²SCAN+U can choose the wrong magnetic order, or give one to a crystal that really has none."], "caution": "The crystal's structure or ground state is in some doubt; see the notes after the results.", "values": {"is_altermagnet": false, "largest_spin_moment_within_a_sphere_μB": 3.99}, "structure": {"cell": {"a": 5.903, "c": 14.512}, "sites": [["Zn", "6c", 0, 0, 0.3755], ["Fe", "3a", 0, 0, 0], ["Cr", "9d", 0.5, 0, 0.5], ["O", "6c", 0, 0, 0.239], ["O", "18h", 0.1529, 0.8471, 0.0883]], "relaxed_in": "r²SCAN+U (U = 2.5 eV on Fe and 1 eV on Cr)", "starting_structure": "a calculated one from the Materials Project"}, "ground_state": {"method": "r²SCAN+U", "program": "dft", "energy_above_hull_meV_per_atom": 1, "magnetic_order": "antiferromagnetic"}, "notes_on_the_results": {"notes": ["In the calculated order, spins are opposed in 2/3 of the Cr–Cr pairs at 2.95 Å and in 2/3 of the Cr–Fe pairs at 2.96 Å. The real crystal's pattern can be another.", "It isn't an altermagnet, since a translation takes one spin's atoms to the other's, which makes the two spins' bands the same at every k-point. None of the orders that were searched is one.", "The remaining notes are on the crystal's structure and ground state.", "In its magnetic order, a distortion strains the crystal by up to 0.2% and shifts atoms by up to 0.01 Å, which is averaged out in the structure that is given."]}}